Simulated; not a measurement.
{"formula": "Rb3NaNp2Te6", "space_group": "C2/m", "property": "altermagnetism and spin splitting", "method": {"name": "r²SCAN+rVV10", "program": "dft", "known_error": "Its classing of a given order agreed with a second analysis for all 137 antiferromagnets in our tests, so it is as sure as the calculated order and structure."}, "notes": ["These values belong to the calculated collinear order, which may well not be the real one, and another order would have others.", "In the calculated order, spins are opposed in half of the Np–Np pairs at 4.56 Å and in all at 4.60 Å. The real crystal's pattern can be another.", "The values leave out spin–orbit coupling.", "The remaining notes are on the crystal's structure and ground state.", "A partly filled 5f shell has several states in r²SCAN, and a calculation can end in one that is up to 0.1 eV per atom above the lowest, with another gap and another ranking of the magnetic orders.", "The moments on neptunium are the spins alone, without the orbital moment, which opposes the spin and is usually as large or larger. The real moments on neptunium, and their order, may be quite different, or they may vanish.", "With moments on an open 5f shell, the gap in r²SCAN+rVV10 was typically one to two thirds of HSE06's in our tests, both without spin–orbit coupling, which may narrow them.", "With spin–orbit coupling a gap in r²SCAN+rVV10 is usually too narrow, so it needn't be nearer the real one than the gap without.", "r²SCAN+rVV10 can choose the wrong magnetic order, or give one to a crystal that really has none."], "caution": "The crystal's structure or ground state is in some doubt; see the notes after the results.", "values": {"is_altermagnet": false, "largest_spin_moment_within_a_sphere_μB": 3.29}, "structure": {"cell": {"a": 7.925, "b": 13.712, "c": 8.767, "beta": 107.39}, "sites": [["Rb", "2a", 0, 0, 0], ["Rb", "4g", 0, 0.3427, 0], ["Na", "2d", 0, 0.5, 0.5], ["Np", "4h", 0, 0.1677, 0.5], ["Te", "4i", 0.2142, 0, 0.698], ["Te", "8j", 0.2449, 0.3231, 0.7037]], "relaxed_in": "r²SCAN+rVV10", "starting_structure": "a calculated one from the Alexandria database"}, "ground_state": {"method": "r²SCAN+rVV10", "program": "dft", "energy_above_hull_meV_per_atom": 27, "magnetic_order": "antiferromagnetic"}, "notes_on_the_results": {"notes": ["It isn't an altermagnet, since a translation takes one spin's atoms to the other's, which makes the two spins' bands the same at every k-point. None of the orders that were searched is one.", "The remaining notes are on the crystal's structure and ground state.", "The ground state's band edges weren't searched for again with spin–orbit coupling, so its gap with that may be too wide."]}}